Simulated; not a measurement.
{"formula": "BaIn4Se7", "space_group": "Pmn2_1", "property": "Bader charges", "method": {"name": "r²SCAN+rVV10, with Bader's analysis of the density", "program": "our DFT code", "known_error": "In our tests on over 100 crystals, our DFT code's and VASP's mean charges of an element differed by 0.01 e in the median, and by about 0.3 e at most, in perchlorates, where our DFT code's match a calculation with all the electrons."}, "notes": ["A Bader charge is not an oxidation state: in a salt it's usually smaller, and in an alloy it also counts how the atoms share the space.", "Our own script averages the atoms' charges, and gives any maximum of the density on a bond between two like atoms of a non-metal or metalloid to those atoms.", "The remaining notes are on the crystal's structure and ground state.", "The gap in r²SCAN+rVV10 is typically 20 to 30% too narrow, by our tests."], "values": {"mean_charges_e": {"Ba": 1.57, "In": 1.12, "Se": -0.86}, "mean_basin_volumes_Å3": {"Ba": 31.6, "In": 20.1, "Se": 34.9}}, "structure": {"cell": {"a": 16.298, "b": 6.844, "c": 6.39}, "sites": [["Ba", "2a", 0, 0.1301, 0], ["In", "4b", 0.1191, 0.6643, 0.3663], ["In", "4b", 0.2485, 0.1834, 0.3778], ["Se", "2a", 0, 0.8841, 0.4856], ["Se", "4b", 0.1052, 0.3043, 0.4721], ["Se", "4b", 0.1078, 0.694, 0.9623], ["Se", "4b", 0.2357, 0.1926, 0.9638]], "relaxed_in": "r²SCAN+rVV10", "starting_structure": "a calculated one from the Alexandria database"}, "ground_state": {"method": "r²SCAN+rVV10", "program": "our DFT code", "energy_above_hull_meV_per_atom": 34, "magnetic_order": "none"}, "run_times": {"this_property": ["Our DFT code, r²SCAN+rVV10 single point with Bader charges (24 atoms, 60 k-points): 46 s on 16 vCPUs (AMD EPYC)."]}}